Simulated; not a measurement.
{"material": "amorphous Ga₀.₉Mg₀.₁O₁.₄₅ on 4H-SiC", "family": "amorphous insulators on GaN and silicon carbide", "design": {"channel": "4H-SiC", "host": "Ga", "guest": "Mg", "share": 0.1, "nitrogen": 0}, "what": "one periodic stack of amorphous Ga₀.₉Mg₀.₁O₁.₄₅ and 4H-SiC(0001), with two interfaces", "formula": "Ga42Mg5C120H24O80Si120", "method": "Quenched from the melt with the learned potential PET-MAD, and partly relaxed in r²SCAN with the channel's inner planes held. The barriers use this stack's line-up, HSE06 edges for the channel, and dielectric-dependent PBE0 edges for the vibrating glass. The channel is two mirrored halves, whose backs are capped with hydrogen and face each other across a gap.", "check_against_measurements": {"summary": "Barriers for holes were compared with 18 photoemission values from three groups, mostly of simple oxides on GaN. A change of insulator within one group's values was 0.63 eV off, against 1.03 eV for predicting no change, but among the metal oxides alone it was hardly better than predicting no change. Barriers for electrons failed the same check (1.6 eV off, no better than no change), and oxynitrides, the interface's own dipole and the other properties are unchecked.", "properties": {"barrier for holes": {"bar": "missed, with an error in a change of 0.63 eV, where 0.5 was allowed and predicting no change gives 1.03", "least_change_taken_as_resolved": "0.65 eV"}}, "failed": {"barrier for electrons": "an error in a change of 1.63 eV, against a bar of 0.50 and 1.60 for predicting no change"}}, "known_limit": "Against 12 measured cases on GaN and SiC, ten of this method's conduction edges were within about 0.8 eV, as often high as low. MgO's was about 3 eV too low, and that of an oxide of Al and Ti 1.5 eV too high. So a change in the barrier for electrons between insulators was no better than predicting none.", "caveats": ["By our own rule, a cell is partly crystallised if its cations' strongest Bragg peak is over half a perfect crystal's. Glassy ones have 0.15 to 0.4 of it, and some lie between.", "The hybrid's gaps of these glasses can miss those of real films by about 2 eV either way. Silica's is 9.9 eV against a measured 8.9 (Afanas'ev and Stesmans, 2000), and MgO's barriers on GaN are 2.3 eV for holes and 0.1 for electrons, against a measured 1.2 and 2.8 (Supardan and colleagues, 2019)."], "quench_ps": 13.8, "partly_crystallised": false, "strongest_bragg_peak_of_the_cations": 0.3, "barriers_ev": {"electrons": -0.52, "holes": 2.214}, "r2scan_gap_at_one_k_point_ev": 2.137, "largest_force_left_ev_angstrom": 0.117, "structure_from_learned_potential": {"lattice_angstrom": [[9.228, 5.328, 0.0], [-9.228, 5.328, 0.0], [0.0, 0.0, 45.723]], "sites_fractional": [["Si", 0.9986, 0.4978, 0.6], ["Si", 0.1693, 0.8355, 0.5995], ["Si", 0.002, 0.0002, 0.5994], ["Si", 0.1649, 0.3344, 0.6006], ["Si", 0.3316, 0.6658, 0.5989], ["Si", 0.3332, 0.1654, 0.6006], ["Si", 0.5018, 0.5026, 0.6004], ["Si", 0.6633, 0.831, 0.598], ["Si", 0.4995, 0.9997, 0.599], ["Si", 0.6684, 0.3344, 0.6006], ["Si", 0.8326, 0.6685, 0.5993], ["Si", 0.8336, 0.1655, 0.5991], ["C", 0.1651, 0.6661, 0.5861], ["C", 0.3346, 0.001, 0.5853], ["C", 0.1675, 0.1678, 0.5866], ["C", 0.3335, 0.4999, 0.5863], ["C", 0.4979, 0.833, 0.5851], ["C", 0.5006, 0.3339, 0.5871], ["C", 0.6662, 0.6668, 0.5849], ["C", 0.8335, 0.9984, 0.5858], ["C", 0.6668, 0.1672, 0.5861], ["C", 0.8331, 0.5006, 0.5864], ["C", 0.0015, 0.8339, 0.586], ["C", 0.9988, 0.3324, 0.5854], ["Si", 0.1662, 0.6664, 0.5445], ["Si", 0.3336, 0.0003, 0.5443], ["Si", 0.1669, 0.167, 0.5448], ["Si", 0.3333, 0.4998, 0.5447], ["Si", 0.4993, 0.8331, 0.544], ["Si", 0.5001, 0.3334, 0.545], ["Si", 0.6664, 0.6664, 0.5441], ["Si", 0.8337, 0.9998, 0.5443], ["Si", 0.6666, 0.1671, 0.5445], ["Si", 0.8331, 0.4999, 0.5447], ["Si", 0.0003, 0.8335, 0.5445], ["Si", 0.9997, 0.3331, 0.5444], ["C", 0.1667, 0.5, 0.5306], ["C", 0.3333, 0.8333, 0.5306], ["C", 0.1667, 1.0, 0.5306], ["C", 0.3333, 0.3333, 0.5306], ["C", 0.5, 0.6667, 0.5306], ["C", 0.5, 0.1667, 0.5306], ["C", 0.6667, 0.5, 0.5306], ["C", 0.8333, 0.8333, 0.5306], ["C", 0.6667, 1.0, 0.5306], ["C", 0.8333, 0.3333, 0.5306], ["C", 0.0, 0.6667, 0.5306], ["C", 0.0, 0.1667, 0.5306], ["Si", 0.1667, 0.5, 0.4892], ["Si", 0.3333, 0.8333, 0.4892], ["Si", 0.1667, 1.0, 0.4892], ["Si", 0.3333, 0.3333, 0.4892], ["Si", 0.5, 0.6667, 0.4892], ["Si", 0.5, 0.1667, 0.4892], ["Si", 0.6667, 0.5, 0.4892], ["Si", 0.8333, 0.8333, 0.4892], ["Si", 0.6667, 1.0, 0.4892], ["Si", 0.8333, 0.3333, 0.4892], ["Si", 0.0, 0.6667, 0.4892], ["Si", 0.0, 0.1667, 0.4892], ["C", 0.1667, 0.6667, 0.4754], ["C", 0.3333, 0.0, 0.4754], ["C", 0.1667, 0.1667, 0.4754], ["C", 0.3333, 0.5, 0.4754], ["C", 0.5, 0.8333, 0.4754], ["C", 0.5, 0.3333, 0.4754], ["C", 0.6667, 0.6667, 0.4754], ["C", 0.8333, 0.0, 0.4754], ["C", 0.6667, 0.1667, 0.4754], ["C", 0.8333, 0.5, 0.4754], ["C", 0.0, 0.8333, 0.4754], ["C", 0.0, 0.3333, 0.4754], ["Si", 0.1667, 0.6667, 0.4341], ["Si", 0.3333, 0.0, 0.4341], ["Si", 0.1667, 0.1667, 0.4341], ["Si", 0.3333, 0.5, 0.4341], ["Si", 0.5, 0.8333, 0.4341], ["Si", 0.5, 0.3333, 0.4341], ["Si", 0.6667, 0.6667, 0.4341], ["Si", 0.8333, 0.0, 0.4341], ["Si", 0.6667, 0.1667, 0.4341], ["Si", 0.8333, 0.5, 0.4341], ["Si", 0.0, 0.8333, 0.4341], ["Si", 0.0, 0.3333, 0.4341], ["C", 1.0, 0.5, 0.4205], ["C", 0.1667, 0.8333, 0.4205], ["C", 0.0, 0.0, 0.4205], ["C", 0.1667, 0.3333, 0.4205], ["C", 0.3333, 0.6667, 0.4205], ["C", 0.3333, 0.1667, 0.4205], ["C", 0.5, 0.5, 0.4205], ["C", 0.6667, 0.8333, 0.4205], ["C", 0.5, 1.0, 0.4205], ["C", 0.6667, 0.3333, 0.4205], ["C", 0.8333, 0.6667, 0.4205], ["C", 0.8333, 0.1667, 0.4205], ["Si", 1.0, 0.5, 0.3791], ["Si", 0.1667, 0.8333, 0.3791], ["Si", 0.0, 0.0, 0.3791], ["Si", 0.1667, 0.3333, 0.3791], ["Si", 0.3333, 0.6667, 0.3791], ["Si", 0.3333, 0.1667, 0.3791], ["Si", 0.5, 0.5, 0.3791], ["Si", 0.6667, 0.8333, 0.3791], ["Si", 0.5, 1.0, 0.3791], ["Si", 0.6667, 0.3333, 0.3791], ["Si", 0.8333, 0.6667, 0.3791], ["Si", 0.8333, 0.1667, 0.3791], ["C", 0.1667, 0.6667, 0.3653], ["C", 0.3333, 0.0, 0.3653], ["C", 0.1667, 0.1667, 0.3653], ["C", 0.3333, 0.5, 0.3653], ["C", 0.5, 0.8333, 0.3653], ["C", 0.5, 0.3333, 0.3653], ["C", 0.6667, 0.6667, 0.3653], ["C", 0.8333, 0.0, 0.3653], ["C", 0.6667, 0.1667, 0.3653], ["C", 0.8333, 0.5, 0.3653], ["C", 0.0, 0.8333, 0.3653], ["C", 0.0, 0.3333, 0.3653], ["H", 0.1667, 0.6667, 0.3419], ["H", 0.3333, 0.0, 0.3419], ["H", 0.1667, 0.1667, 0.3419], ["H", 0.3333, 0.5, 0.3419], ["H", 0.5, 0.8333, 0.3419], ["H", 0.5, 0.3333, 0.3419], ["H", 0.6667, 0.6667, 0.3419], ["H", 0.8333, 0.0, 0.3419], ["H", 0.6667, 0.1667, 0.3419], ["H", 0.8333, 0.5, 0.3419], ["H", 0.0, 0.8333, 0.3419], ["H", 0.0, 0.3333, 0.3419], ["Si", 0.0077, 0.5076, 0.0007], ["Si", 0.168, 0.8373, 0.0013], ["Si", 0.0004, 0.0007, 0.9988], ["Si", 0.1676, 0.3363, 0.0005], ["Si", 0.3343, 0.667, 0.0004], ["Si", 0.3317, 0.1694, 0.9998], ["Si", 0.5003, 0.5003, 0.9994], ["Si", 0.6661, 0.8371, 0.0005], ["Si", 0.5004, 0.0031, 0.0003], ["Si", 0.6684, 0.3339, 0.9981], ["Si", 0.8343, 0.6714, 0.9995], ["Si", 0.8351, 0.1693, 0.9996], ["C", 0.1705, 0.6708, 0.0145], ["C", 0.3351, 0.0047, 0.0139], ["C", 0.166, 0.1678, 0.0136], ["C", 0.3346, 0.5018, 0.0143], ["C", 0.4993, 0.8358, 0.0139], ["C", 0.5021, 0.3336, 0.0126], ["C", 0.6675, 0.6697, 0.0132], ["C", 0.8347, 0.0022, 0.0134], ["C", 0.6676, 0.1692, 0.0132], ["C", 0.8348, 0.502, 0.0124], ["C", 0.9999, 0.8352, 0.0138], ["C", 0.0007, 0.3372, 0.0134], ["Si", 0.1674, 0.6671, 0.0555], ["Si", 0.3339, 0.0012, 0.0552], ["Si", 0.1665, 0.1666, 0.0549], ["Si", 0.3337, 0.5004, 0.0551], ["Si", 0.4997, 0.8336, 0.0552], ["Si", 0.5005, 0.3331, 0.0545], ["Si", 0.6669, 0.6674, 0.0547], ["Si", 0.8338, 0.0003, 0.0548], ["Si", 0.6667, 0.1674, 0.0548], ["Si", 0.8332, 0.5, 0.0546], ["Si", 0.9996, 0.8338, 0.055], ["Si", 1.0, 0.334, 0.0549], ["C", 0.1667, 0.5, 0.0687], ["C", 0.3333, 0.8333, 0.0687], ["C", 0.1667, 1.0, 0.0687], ["C", 0.3333, 0.3333, 0.0687], ["C", 0.5, 0.6667, 0.0687], ["C", 0.5, 0.1667, 0.0687], ["C", 0.6667, 0.5, 0.0687], ["C", 0.8333, 0.8333, 0.0687], ["C", 0.6667, 1.0, 0.0687], ["C", 0.8333, 0.3333, 0.0687], ["C", 0.0, 0.6667, 0.0687], ["C", 0.0, 0.1667, 0.0687], ["Si", 0.1667, 0.5, 0.1101], ["Si", 0.3333, 0.8333, 0.1101], ["Si", 0.1667, 1.0, 0.1101], ["Si", 0.3333, 0.3333, 0.1101], ["Si", 0.5, 0.6667, 0.1101], ["Si", 0.5, 0.1667, 0.1101], ["Si", 0.6667, 0.5, 0.1101], ["Si", 0.8333, 0.8333, 0.1101], ["Si", 0.6667, 1.0, 0.1101], ["Si", 0.8333, 0.3333, 0.1101], ["Si", 0.0, 0.6667, 0.1101], ["Si", 0.0, 0.1667, 0.1101], ["C", 0.1667, 0.6667, 0.1239], ["C", 0.3333, 0.0, 0.1239], ["C", 0.1667, 0.1667, 0.1239], ["C", 0.3333, 0.5, 0.1239], ["C", 0.5, 0.8333, 0.1239], ["C", 0.5, 0.3333, 0.1239], ["C", 0.6667, 0.6667, 0.1239], ["C", 0.8333, 0.0, 0.1239], ["C", 0.6667, 0.1667, 0.1239], ["C", 0.8333, 0.5, 0.1239], ["C", 0.0, 0.8333, 0.1239], ["C", 0.0, 0.3333, 0.1239], ["Si", 0.1667, 0.6667, 0.1652], ["Si", 0.3333, 0.0, 0.1652], ["Si", 0.1667, 0.1667, 0.1652], ["Si", 0.3333, 0.5, 0.1652], ["Si", 0.5, 0.8333, 0.1652], ["Si", 0.5, 0.3333, 0.1652], ["Si", 0.6667, 0.6667, 0.1652], ["Si", 0.8333, 0.0, 0.1652], ["Si", 0.6667, 0.1667, 0.1652], ["Si", 0.8333, 0.5, 0.1652], ["Si", 0.0, 0.8333, 0.1652], ["Si", 0.0, 0.3333, 0.1652], ["C", 1.0, 0.5, 0.1789], ["C", 0.1667, 0.8333, 0.1789], ["C", 0.0, 0.0, 0.1789], ["C", 0.1667, 0.3333, 0.1789], ["C", 0.3333, 0.6667, 0.1789], ["C", 0.3333, 0.1667, 0.1789], ["C", 0.5, 0.5, 0.1789], ["C", 0.6667, 0.8333, 0.1789], ["C", 0.5, 1.0, 0.1789], ["C", 0.6667, 0.3333, 0.1789], ["C", 0.8333, 0.6667, 0.1789], ["C", 0.8333, 0.1667, 0.1789], ["Si", 1.0, 0.5, 0.2203], ["Si", 0.1667, 0.8333, 0.2203], ["Si", 0.0, 0.0, 0.2203], ["Si", 0.1667, 0.3333, 0.2203], ["Si", 0.3333, 0.6667, 0.2203], ["Si", 0.3333, 0.1667, 0.2203], ["Si", 0.5, 0.5, 0.2203], ["Si", 0.6667, 0.8333, 0.2203], ["Si", 0.5, 1.0, 0.2203], ["Si", 0.6667, 0.3333, 0.2203], ["Si", 0.8333, 0.6667, 0.2203], ["Si", 0.8333, 0.1667, 0.2203], ["C", 0.1667, 0.6667, 0.2341], ["C", 0.3333, 0.0, 0.2341], ["C", 0.1667, 0.1667, 0.2341], ["C", 0.3333, 0.5, 0.2341], ["C", 0.5, 0.8333, 0.2341], ["C", 0.5, 0.3333, 0.2341], ["C", 0.6667, 0.6667, 0.2341], ["C", 0.8333, 0.0, 0.2341], ["C", 0.6667, 0.1667, 0.2341], ["C", 0.8333, 0.5, 0.2341], ["C", 0.0, 0.8333, 0.2341], ["C", 0.0, 0.3333, 0.2341], ["H", 0.1667, 0.6667, 0.2575], ["H", 0.3333, 0.0, 0.2575], ["H", 0.1667, 0.1667, 0.2575], ["H", 0.3333, 0.5, 0.2575], ["H", 0.5, 0.8333, 0.2575], ["H", 0.5, 0.3333, 0.2575], ["H", 0.6667, 0.6667, 0.2575], ["H", 0.8333, 0.0, 0.2575], ["H", 0.6667, 0.1667, 0.2575], ["H", 0.8333, 0.5, 0.2575], ["H", 0.0, 0.8333, 0.2575], ["H", 0.0, 0.3333, 0.2575], ["O", 0.3296, 0.6677, 0.6353], ["O", 0.3279, 0.9939, 0.6829], ["O", 0.0965, 0.2654, 0.8299], ["O", 0.3361, 0.5087, 0.6805], ["O", 0.1506, 0.5256, 0.9051], ["Ga", 0.851, 0.8273, 0.6597], ["O", 0.8329, 0.4993, 0.6848], ["O", 0.8279, 0.1552, 0.6351], ["O", 0.8166, 0.9687, 0.6779], ["O", 0.0846, 0.5209, 0.8438], ["O", 0.7982, 0.9639, 0.9145], ["Ga", 0.1861, 0.8392, 0.8258], ["O", 0.0062, 0.9972, 0.636], ["O", 0.8584, 0.4456, 0.913], ["Ga", 0.2181, 0.9003, 0.8898], ["O", 0.2883, 0.686, 0.7434], ["Ga", 0.8479, 0.3529, 0.664], ["Ga", 0.3863, 0.4214, 0.8276], ["Ga", 0.5808, 0.74, 0.8695], ["O", 0.2781, 0.8237, 0.9193], ["Ga", 0.6713, 0.9963, 0.6577], ["O", 0.3036, 0.385, 0.7347], ["O", 0.4134, 0.2005, 0.7406], ["O", 0.8314, 0.462, 0.8562], ["O", 0.7239, 0.2842, 0.7399], ["O", 0.6885, 0.3473, 0.9607], ["O", 0.353, 0.3967, 0.912], ["O", 0.1853, 0.8508, 0.6353], ["Ga", 0.367, 0.1316, 0.781], ["Ga", 0.841, 0.669, 0.7573], ["O", 0.6676, 0.9238, 0.8572], ["O", 0.0219, 0.859, 0.9001], ["Ga", 0.1611, 0.4899, 0.6634], ["Ga", 0.7622, 0.0635, 0.8834], ["O", 0.8946, 0.3891, 0.7995], ["Mg", 0.391, 0.5756, 0.7595], ["Ga", 0.5952, 0.3503, 0.7278], ["O", 0.2998, 0.8874, 0.8572], ["O", 0.5142, 0.3439, 0.6902], ["Ga", 0.7319, 0.2419, 0.7817], ["O", 0.8121, 0.6009, 0.796], ["O", 0.517, 0.5184, 0.6361], ["O", 0.6815, 0.1625, 0.68], ["Ga", 0.166, 0.7392, 0.7592], ["Ga", 0.353, 0.0247, 0.7229], ["O", 0.8376, 0.67, 0.9633], ["O", 0.4877, 0.8246, 0.6785], ["O", 0.6564, 0.5113, 0.7497], ["O", 0.1782, 0.8425, 0.966], ["Ga", 0.8582, 0.5268, 0.9481], ["Ga", 0.6979, 0.1265, 0.7195], ["Ga", 0.9714, 0.9731, 0.9245], ["Ga", 0.0817, 0.197, 0.8694], ["Ga", 0.3267, 0.3398, 0.6969], ["O", 0.9957, 0.6748, 0.7365], ["Ga", 0.1914, 0.2899, 0.7656], ["O", 0.8271, 0.1648, 0.9644], ["O", 0.5826, 0.352, 0.8954], ["O", 0.6727, 0.3356, 0.6371], ["Ga", 0.7326, 0.8357, 0.7151], ["O", 0.5531, 0.7293, 0.7327], ["O", 0.652, 0.8283, 0.6341], ["Ga", 0.6756, 0.2822, 0.9192], ["O", 0.6515, 0.84, 0.9644], ["O", 0.0375, 0.1079, 0.7769], ["O", 0.3009, 0.2604, 0.7953], ["Ga", 0.6117, 0.4642, 0.7931], ["O", 0.0055, 0.0001, 0.9634], ["O", 0.5013, 0.9956, 0.6357], ["O", 0.2529, 0.9408, 0.7562], ["O", 0.5056, 0.9889, 0.7272], ["Ga", 0.238, 0.2644, 0.9407], ["Ga", 0.3841, 0.2599, 0.8906], ["Ga", 0.1736, 0.0107, 0.6627], ["O", 0.1083, 0.1539, 0.91], ["O", 0.0245, 0.5347, 0.9639], ["Ga", 0.1927, 0.6496, 0.9387], ["O", 0.4842, 0.7007, 0.9053], ["Ga", 0.4385, 0.7953, 0.7194], ["O", 0.175, 0.1634, 0.6844], ["O", 0.7973, 0.0359, 0.7283], ["O", 0.8374, 0.8381, 0.7495], ["Ga", 0.6941, 0.0101, 0.9435], ["O", 0.4969, 0.4976, 0.9646], ["O", 0.3221, 0.1623, 0.9629], ["O", 0.3336, 0.1526, 0.6362], ["O", 0.5674, 0.2571, 0.7907], ["O", 0.9973, 0.4882, 0.6357], ["O", 0.4083, 0.5688, 0.8551], ["Ga", 0.6831, 0.4896, 0.8652], ["Mg", 0.6725, 0.5075, 0.6629], ["Ga", 0.0034, 0.6665, 0.6942], ["O", 0.2251, 0.012, 0.8095], ["Ga", 0.9208, 0.8254, 0.864], ["O", 0.0097, 0.8395, 0.6817], ["Ga", 0.333, 0.99, 0.9448], ["O", 0.335, 0.0839, 0.9087], ["O", 0.9977, 0.3385, 0.6817], ["Ga", 0.069, 0.4047, 0.8123], ["Mg", 0.5084, 0.6576, 0.9445], ["O", 0.2845, 0.2599, 0.8585], ["O", 0.6799, 0.6905, 0.6827], ["O", 0.5598, 0.4207, 0.8347], ["O", 0.9304, 0.2415, 0.8786], ["Ga", 0.9361, 0.5634, 0.8209], ["Ga", 0.3183, 0.8235, 0.6593], ["O", 0.1221, 0.6946, 0.7977], ["Ga", 0.9759, 0.4427, 0.8782], ["O", 0.1729, 0.6674, 0.6818], ["Ga", 0.5012, 0.6563, 0.6615], ["O", 0.3348, 0.6626, 0.9641], ["O", 0.1878, 0.4465, 0.781], ["Mg", 0.5024, 0.1753, 0.6613], ["O", 0.4843, 0.5375, 0.7942], ["O", 0.7279, 0.685, 0.8708], ["O", 0.1543, 0.3366, 0.6358], ["O", 0.1634, 0.3385, 0.9653], ["O", 0.0001, 0.7445, 0.8418], ["O", 0.0008, 0.0125, 0.8498], ["Ga", 0.3201, 0.5356, 0.8917], ["O", 0.8242, 0.6731, 0.6349], ["Ga", 0.1199, 0.1089, 0.815], ["Ga", 0.8445, 0.0151, 0.7661], ["Mg", 0.0068, 0.1702, 0.6646], ["O", 0.654, 0.1048, 0.9119], ["O", 0.502, 0.0098, 0.9637], ["O", 0.7408, 0.0781, 0.7861]]}, "structure_after_r2scan": {"lattice_angstrom": [[9.228, 5.328, 0.0], [-9.228, 5.328, 0.0], [0.0, 0.0, 45.723]], "sites_fractional": [["Si", 0.9979, 0.4962, 0.6], ["Si", 0.1684, 0.8337, 0.5993], ["Si", 0.0011, 0.9984, 0.5993], ["Si", 0.1642, 0.3326, 0.6005], ["Si", 0.3307, 0.6638, 0.5987], ["Si", 0.3323, 0.1636, 0.6004], ["Si", 0.501, 0.5009, 0.6002], ["Si", 0.6627, 0.8293, 0.5978], ["Si", 0.4986, 0.9978, 0.5988], ["Si", 0.6675, 0.3325, 0.6004], ["Si", 0.8319, 0.6667, 0.5993], ["Si", 0.8329, 0.1641, 0.599], ["C", 0.1645, 0.6646, 0.5861], ["C", 0.3339, 0.9994, 0.5852], ["C", 0.1667, 0.1663, 0.5866], ["C", 0.3328, 0.4983, 0.5863], ["C", 0.4972, 0.8313, 0.5851], ["C", 0.4998, 0.3323, 0.5871], ["C", 0.6656, 0.6654, 0.5849], ["C", 0.8328, 0.9971, 0.5859], ["C", 0.666, 0.1655, 0.5861], ["C", 0.8325, 0.4992, 0.5864], ["C", 0.0007, 0.8323, 0.5859], ["C", 0.9982, 0.331, 0.5854], ["Si", 0.166, 0.6661, 0.5445], ["Si", 0.3336, 0.0, 0.5443], ["Si", 0.1667, 0.1667, 0.5448], ["Si", 0.3332, 0.4995, 0.5447], ["Si", 0.4991, 0.8328, 0.544], ["Si", 0.4999, 0.3331, 0.545], ["Si", 0.6663, 0.6662, 0.5441], ["Si", 0.8336, 0.9995, 0.5443], ["Si", 0.6664, 0.1668, 0.5445], ["Si", 0.833, 0.4996, 0.5447], ["Si", 0.0002, 0.8331, 0.5445], ["Si", 0.9996, 0.3328, 0.5444], ["C", 0.1667, 0.5, 0.5306], ["C", 0.3333, 0.8333, 0.5306], ["C", 0.1667, 1.0, 0.5306], ["C", 0.3333, 0.3333, 0.5306], ["C", 0.5, 0.6667, 0.5306], ["C", 0.5, 0.1667, 0.5306], ["C", 0.6667, 0.5, 0.5306], ["C", 0.8333, 0.8333, 0.5306], ["C", 0.6667, 1.0, 0.5306], ["C", 0.8333, 0.3333, 0.5306], ["C", 0.0, 0.6667, 0.5306], ["C", 0.0, 0.1667, 0.5306], ["Si", 0.1667, 0.5, 0.4892], ["Si", 0.3333, 0.8333, 0.4892], ["Si", 0.1667, 1.0, 0.4892], ["Si", 0.3333, 0.3333, 0.4892], ["Si", 0.5, 0.6667, 0.4892], ["Si", 0.5, 0.1667, 0.4892], ["Si", 0.6667, 0.5, 0.4892], ["Si", 0.8333, 0.8333, 0.4892], ["Si", 0.6667, 1.0, 0.4892], ["Si", 0.8333, 0.3333, 0.4892], ["Si", 0.0, 0.6667, 0.4892], ["Si", 0.0, 0.1667, 0.4892], ["C", 0.1667, 0.6667, 0.4754], ["C", 0.3333, 0.0, 0.4754], ["C", 0.1667, 0.1667, 0.4754], ["C", 0.3333, 0.5, 0.4754], ["C", 0.5, 0.8333, 0.4754], ["C", 0.5, 0.3333, 0.4754], ["C", 0.6667, 0.6667, 0.4754], ["C", 0.8333, 0.0, 0.4754], ["C", 0.6667, 0.1667, 0.4754], ["C", 0.8333, 0.5, 0.4754], ["C", 0.0, 0.8333, 0.4754], ["C", 0.0, 0.3333, 0.4754], ["Si", 0.1667, 0.6667, 0.4341], ["Si", 0.3333, 0.0, 0.4341], ["Si", 0.1667, 0.1667, 0.4341], ["Si", 0.3333, 0.5, 0.4341], ["Si", 0.5, 0.8333, 0.4341], ["Si", 0.5, 0.3333, 0.4341], ["Si", 0.6667, 0.6667, 0.4341], ["Si", 0.8333, 0.0, 0.4341], ["Si", 0.6667, 0.1667, 0.4341], ["Si", 0.8333, 0.5, 0.4341], ["Si", 0.0, 0.8333, 0.4341], ["Si", 0.0, 0.3333, 0.4341], ["C", 1.0, 0.5, 0.4205], ["C", 0.1667, 0.8333, 0.4205], ["C", 0.0, 0.0, 0.4205], ["C", 0.1667, 0.3333, 0.4205], ["C", 0.3333, 0.6667, 0.4205], ["C", 0.3333, 0.1667, 0.4205], ["C", 0.5, 0.5, 0.4205], ["C", 0.6667, 0.8333, 0.4205], ["C", 0.5, 1.0, 0.4205], ["C", 0.6667, 0.3333, 0.4205], ["C", 0.8333, 0.6667, 0.4205], ["C", 0.8333, 0.1667, 0.4205], ["Si", 1.0, 0.5, 0.3791], ["Si", 0.1667, 0.8333, 0.3791], ["Si", 0.0, 0.0, 0.3791], ["Si", 0.1667, 0.3333, 0.3791], ["Si", 0.3333, 0.6667, 0.3791], ["Si", 0.3333, 0.1667, 0.3791], ["Si", 0.5, 0.5, 0.3791], ["Si", 0.6667, 0.8333, 0.3791], ["Si", 0.5, 1.0, 0.3791], ["Si", 0.6667, 0.3333, 0.3791], ["Si", 0.8333, 0.6667, 0.3791], ["Si", 0.8333, 0.1667, 0.3791], ["C", 0.1667, 0.6667, 0.3653], ["C", 0.3333, 0.0, 0.3653], ["C", 0.1667, 0.1667, 0.3653], ["C", 0.3333, 0.5, 0.3653], ["C", 0.5, 0.8333, 0.3653], ["C", 0.5, 0.3333, 0.3653], ["C", 0.6667, 0.6667, 0.3653], ["C", 0.8333, 0.0, 0.3653], ["C", 0.6667, 0.1667, 0.3653], ["C", 0.8333, 0.5, 0.3653], ["C", 0.0, 0.8333, 0.3653], ["C", 0.0, 0.3333, 0.3653], ["H", 0.1667, 0.6667, 0.3419], ["H", 0.3333, 0.0, 0.3419], ["H", 0.1667, 0.1667, 0.3419], ["H", 0.3333, 0.5, 0.3419], ["H", 0.5, 0.8333, 0.3419], ["H", 0.5, 0.3333, 0.3419], ["H", 0.6667, 0.6667, 0.3419], ["H", 0.8333, 0.0, 0.3419], ["H", 0.6667, 0.1667, 0.3419], ["H", 0.8333, 0.5, 0.3419], ["H", 0.0, 0.8333, 0.3419], ["H", 0.0, 0.3333, 0.3419], ["Si", 0.0063, 0.5052, 0.0008], ["Si", 0.166, 0.8362, 0.0013], ["Si", 0.9997, 0.9995, 0.9989], ["Si", 0.1672, 0.3348, 0.0002], ["Si", 0.333, 0.665, 0.0004], ["Si", 0.3312, 0.1673, 0.9995], ["Si", 0.5002, 0.4992, 0.9993], ["Si", 0.6656, 0.8353, 0.0008], ["Si", 0.4989, 0.0007, 0.0002], ["Si", 0.6672, 0.332, 0.9983], ["Si", 0.8336, 0.6697, 0.9993], ["Si", 0.834, 0.1676, 0.9995], ["C", 0.1692, 0.6695, 0.0142], ["C", 0.3343, 0.0029, 0.0139], ["C", 0.1656, 0.1667, 0.0134], ["C", 0.3338, 0.5, 0.0142], ["C", 0.4984, 0.834, 0.0138], ["C", 0.5013, 0.3322, 0.0125], ["C", 0.6673, 0.6684, 0.0133], ["C", 0.8342, 0.0011, 0.0134], ["C", 0.6666, 0.1673, 0.0131], ["C", 0.834, 0.5004, 0.0123], ["C", 0.9983, 0.8338, 0.0139], ["C", 0.0002, 0.3355, 0.0132], ["Si", 0.1673, 0.6669, 0.0554], ["Si", 0.3339, 0.001, 0.0551], ["Si", 0.1665, 0.1665, 0.0548], ["Si", 0.3335, 0.5, 0.055], ["Si", 0.4994, 0.8332, 0.0551], ["Si", 0.5002, 0.3327, 0.0545], ["Si", 0.667, 0.6672, 0.0547], ["Si", 0.8338, 0.0, 0.0548], ["Si", 0.6663, 0.1669, 0.0547], ["Si", 0.8331, 0.4997, 0.0546], ["Si", 0.9991, 0.8335, 0.055], ["Si", 0.9999, 0.3336, 0.0548], ["C", 0.1667, 0.5, 0.0687], ["C", 0.3333, 0.8333, 0.0687], ["C", 0.1667, 1.0, 0.0687], ["C", 0.3333, 0.3333, 0.0687], ["C", 0.5, 0.6667, 0.0687], ["C", 0.5, 0.1667, 0.0687], ["C", 0.6667, 0.5, 0.0687], ["C", 0.8333, 0.8333, 0.0687], ["C", 0.6667, 1.0, 0.0687], ["C", 0.8333, 0.3333, 0.0687], ["C", 0.0, 0.6667, 0.0687], ["C", 0.0, 0.1667, 0.0687], ["Si", 0.1667, 0.5, 0.1101], ["Si", 0.3333, 0.8333, 0.1101], ["Si", 0.1667, 1.0, 0.1101], ["Si", 0.3333, 0.3333, 0.1101], ["Si", 0.5, 0.6667, 0.1101], ["Si", 0.5, 0.1667, 0.1101], ["Si", 0.6667, 0.5, 0.1101], ["Si", 0.8333, 0.8333, 0.1101], ["Si", 0.6667, 1.0, 0.1101], ["Si", 0.8333, 0.3333, 0.1101], ["Si", 0.0, 0.6667, 0.1101], ["Si", 0.0, 0.1667, 0.1101], ["C", 0.1667, 0.6667, 0.1239], ["C", 0.3333, 0.0, 0.1239], ["C", 0.1667, 0.1667, 0.1239], ["C", 0.3333, 0.5, 0.1239], ["C", 0.5, 0.8333, 0.1239], ["C", 0.5, 0.3333, 0.1239], ["C", 0.6667, 0.6667, 0.1239], ["C", 0.8333, 0.0, 0.1239], ["C", 0.6667, 0.1667, 0.1239], ["C", 0.8333, 0.5, 0.1239], ["C", 0.0, 0.8333, 0.1239], ["C", 0.0, 0.3333, 0.1239], ["Si", 0.1667, 0.6667, 0.1652], ["Si", 0.3333, 0.0, 0.1652], ["Si", 0.1667, 0.1667, 0.1652], ["Si", 0.3333, 0.5, 0.1652], ["Si", 0.5, 0.8333, 0.1652], ["Si", 0.5, 0.3333, 0.1652], ["Si", 0.6667, 0.6667, 0.1652], ["Si", 0.8333, 0.0, 0.1652], ["Si", 0.6667, 0.1667, 0.1652], ["Si", 0.8333, 0.5, 0.1652], ["Si", 0.0, 0.8333, 0.1652], ["Si", 0.0, 0.3333, 0.1652], ["C", 1.0, 0.5, 0.1789], ["C", 0.1667, 0.8333, 0.1789], ["C", 0.0, 0.0, 0.1789], ["C", 0.1667, 0.3333, 0.1789], ["C", 0.3333, 0.6667, 0.1789], ["C", 0.3333, 0.1667, 0.1789], ["C", 0.5, 0.5, 0.1789], ["C", 0.6667, 0.8333, 0.1789], ["C", 0.5, 1.0, 0.1789], ["C", 0.6667, 0.3333, 0.1789], ["C", 0.8333, 0.6667, 0.1789], ["C", 0.8333, 0.1667, 0.1789], ["Si", 1.0, 0.5, 0.2203], ["Si", 0.1667, 0.8333, 0.2203], ["Si", 0.0, 0.0, 0.2203], ["Si", 0.1667, 0.3333, 0.2203], ["Si", 0.3333, 0.6667, 0.2203], ["Si", 0.3333, 0.1667, 0.2203], ["Si", 0.5, 0.5, 0.2203], ["Si", 0.6667, 0.8333, 0.2203], ["Si", 0.5, 1.0, 0.2203], ["Si", 0.6667, 0.3333, 0.2203], ["Si", 0.8333, 0.6667, 0.2203], ["Si", 0.8333, 0.1667, 0.2203], ["C", 0.1667, 0.6667, 0.2341], ["C", 0.3333, 0.0, 0.2341], ["C", 0.1667, 0.1667, 0.2341], ["C", 0.3333, 0.5, 0.2341], ["C", 0.5, 0.8333, 0.2341], ["C", 0.5, 0.3333, 0.2341], ["C", 0.6667, 0.6667, 0.2341], ["C", 0.8333, 0.0, 0.2341], ["C", 0.6667, 0.1667, 0.2341], ["C", 0.8333, 0.5, 0.2341], ["C", 0.0, 0.8333, 0.2341], ["C", 0.0, 0.3333, 0.2341], ["H", 0.1667, 0.6667, 0.2575], ["H", 0.3333, 0.0, 0.2575], ["H", 0.1667, 0.1667, 0.2575], ["H", 0.3333, 0.5, 0.2575], ["H", 0.5, 0.8333, 0.2575], ["H", 0.5, 0.3333, 0.2575], ["H", 0.6667, 0.6667, 0.2575], ["H", 0.8333, 0.0, 0.2575], ["H", 0.6667, 0.1667, 0.2575], ["H", 0.8333, 0.5, 0.2575], ["H", 0.0, 0.8333, 0.2575], ["H", 0.0, 0.3333, 0.2575], ["O", 0.328, 0.6639, 0.6353], ["O", 0.3255, 0.9877, 0.6825], ["O", 0.1181, 0.2704, 0.8303], ["O", 0.3339, 0.5037, 0.6805], ["O", 0.1437, 0.4988, 0.9048], ["Ga", 0.8487, 0.824, 0.6594], ["O", 0.8299, 0.4931, 0.6844], ["O", 0.8267, 0.1539, 0.6351], ["O", 0.8143, 0.9652, 0.6778], ["O", 0.0758, 0.5071, 0.8434], ["O", 0.7923, 0.9516, 0.9145], ["Ga", 0.1763, 0.8219, 0.8257], ["O", 0.0041, 0.9939, 0.6359], ["O", 0.8568, 0.4369, 0.9129], ["Ga", 0.2035, 0.8764, 0.8903], ["O", 0.2825, 0.6752, 0.7434], ["Ga", 0.8458, 0.3473, 0.6634], ["Ga", 0.3687, 0.3977, 0.8277], ["Ga", 0.5691, 0.7179, 0.8692], ["O", 0.2586, 0.7973, 0.9199], ["Ga", 0.6698, 0.9925, 0.6572], ["O", 0.2983, 0.3724, 0.7342], ["O", 0.4093, 0.188, 0.7401], ["O", 0.8222, 0.4439, 0.8558], ["O", 0.7183, 0.2734, 0.7399], ["O", 0.6885, 0.3439, 0.9607], ["O", 0.3466, 0.3724, 0.9126], ["O", 0.1835, 0.8471, 0.6352], ["Ga", 0.3603, 0.1145, 0.7804], ["Ga", 0.831, 0.654, 0.7573], ["O", 0.6599, 0.9031, 0.8575], ["O", 0.0091, 0.8435, 0.8994], ["Ga", 0.1588, 0.4854, 0.663], ["Ga", 0.7549, 0.0467, 0.8829], ["O", 0.8876, 0.3726, 0.7995], ["Mg", 0.3837, 0.5625, 0.759], ["Ga", 0.5892, 0.3393, 0.7273], ["O", 0.2853, 0.8646, 0.8577], ["O", 0.5109, 0.3373, 0.6898], ["Ga", 0.724, 0.2283, 0.7813], ["O", 0.8009, 0.5831, 0.7959], ["O", 0.5151, 0.515, 0.636], ["O", 0.6783, 0.1565, 0.68], ["Ga", 0.1575, 0.7256, 0.7587], ["Ga", 0.3486, 0.0133, 0.7224], ["O", 0.8372, 0.667, 0.963], ["O", 0.4851, 0.8183, 0.6785], ["O", 0.6462, 0.4983, 0.7497], ["O", 0.1696, 0.8441, 0.9663], ["Ga", 0.856, 0.5226, 0.9477], ["Ga", 0.693, 0.1165, 0.7191], ["Ga", 0.9633, 0.9571, 0.9249], ["Ga", 0.0787, 0.18, 0.8692], ["Ga", 0.3241, 0.3334, 0.696], ["O", 0.9878, 0.6651, 0.7362], ["Ga", 0.1844, 0.2756, 0.7647], ["O", 0.8263, 0.163, 0.9641], ["O", 0.5766, 0.3312, 0.8952], ["O", 0.6711, 0.3318, 0.637], ["Ga", 0.7269, 0.8262, 0.715], ["O", 0.5477, 0.72, 0.733], ["O", 0.651, 0.8252, 0.6341], ["Ga", 0.6755, 0.2729, 0.9201], ["O", 0.6524, 0.8379, 0.9646], ["O", 0.027, 0.0964, 0.7777], ["O", 0.2928, 0.2414, 0.7938], ["Ga", 0.5991, 0.4477, 0.7932], ["O", 0.0058, 0.0023, 0.9632], ["O", 0.4999, 0.992, 0.6356], ["O", 0.2486, 0.928, 0.7558], ["O", 0.5011, 0.9781, 0.727], ["Ga", 0.2247, 0.2443, 0.9414], ["Ga", 0.3779, 0.2365, 0.8915], ["Ga", 0.1715, 0.0055, 0.662], ["O", 0.0977, 0.1376, 0.91], ["O", 0.0203, 0.5276, 0.9637], ["Ga", 0.1853, 0.6214, 0.9379], ["O", 0.4758, 0.68, 0.9053], ["Ga", 0.4322, 0.784, 0.7191], ["O", 0.1723, 0.1573, 0.6839], ["O", 0.7914, 0.0251, 0.7286], ["O", 0.8284, 0.8245, 0.75], ["Ga", 0.6961, 0.0065, 0.9437], ["O", 0.5007, 0.4989, 0.9647], ["O", 0.3204, 0.1576, 0.9628], ["O", 0.3323, 0.1494, 0.6361], ["O", 0.5595, 0.2418, 0.7905], ["O", 0.9965, 0.4854, 0.6357], ["O", 0.3964, 0.5454, 0.8557], ["Ga", 0.672, 0.4687, 0.8648], ["Mg", 0.6708, 0.5031, 0.6624], ["Ga", 0.9997, 0.6608, 0.6936], ["O", 0.2184, 0.9953, 0.8094], ["Ga", 0.9089, 0.811, 0.8631], ["O", 0.0066, 0.8342, 0.6815], ["Ga", 0.3261, 0.9727, 0.9449], ["O", 0.3228, 0.0595, 0.9091], ["O", 0.9958, 0.3343, 0.6817], ["Ga", 0.0652, 0.3933, 0.8117], ["Mg", 0.5097, 0.6573, 0.945], ["O", 0.2778, 0.2306, 0.8593], ["O", 0.6773, 0.6855, 0.6827], ["O", 0.5469, 0.4018, 0.8347], ["O", 0.9236, 0.2232, 0.8764], ["Ga", 0.926, 0.547, 0.8206], ["Ga", 0.3166, 0.819, 0.6588], ["O", 0.1125, 0.6792, 0.7973], ["Ga", 0.968, 0.4239, 0.8775], ["O", 0.1711, 0.664, 0.6819], ["Ga", 0.4981, 0.6517, 0.6609], ["O", 0.3331, 0.6582, 0.964], ["O", 0.177, 0.431, 0.7796], ["Mg", 0.5004, 0.1697, 0.6606], ["O", 0.4692, 0.5176, 0.7945], ["O", 0.7174, 0.6655, 0.8702], ["O", 0.1533, 0.3338, 0.6358], ["O", 0.1632, 0.3359, 0.9648], ["O", 0.9885, 0.73, 0.841], ["O", 0.9893, 0.9996, 0.8484], ["Ga", 0.3151, 0.5097, 0.8927], ["O", 0.8226, 0.6702, 0.6349], ["Ga", 0.1155, 0.0947, 0.8145], ["Ga", 0.8344, 0.9992, 0.7663], ["Mg", 0.005, 0.166, 0.664], ["O", 0.6533, 0.0959, 0.9117], ["O", 0.4981, 0.0036, 0.9634], ["O", 0.7304, 0.0631, 0.7861]]}, "definitions": "The barrier for holes is the channel's valence edge less the insulator's, and that for electrons is the insulator's conduction edge less the channel's. By our own rule, the glass's valence edge passes over one filled level for every 20 anions, which in oxides usually puts it 0.2 to 0.7 eV under the highest, and with nitrogen can put it further. Its conduction edge passes over up to as many empty levels that are spread over fewer than ten atoms.", "run_times": ["r²SCAN and HSE06 on the channel's crystal (8 atoms): 8 s on 16 vCPUs (Intel Xeon).", "melt, quench and vibrations of the glass with PET-MAD, 6 runs (125 atoms): 1,055 to 1,255 s each on 4 vCPUs (Intel Xeon).", "r²SCAN relaxation of the glass in the DFT code, 6 runs (125 atoms): 165 to 654 s each on 16 vCPUs (AMD EPYC, Intel Xeon).", "levels of the glass in the DFT code, once with HSE06 and twice with dielectric-dependent PBE0, 6 runs (125 atoms): 412 to 789 s each on 16 vCPUs (AMD EPYC, Intel Xeon).", "melt and quench of the insulator on the channel with PET-MAD, 10 runs (295 atoms): 1,247 to 1,895 s each on 16 vCPUs (AMD EPYC, Intel Xeon).", "r²SCAN relaxation of the stack in the DFT code, 10 runs (391 atoms): 173 to 507 s each on 16 vCPUs (AMD EPYC, Intel Xeon)."]}